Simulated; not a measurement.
{"formula": "Rb3TlO3", "space_group": "P2_1/c", "property": "elastic stiffness", "method": {"name": "r²SCAN, from the stresses under strains of about 1% with the atoms relaxed, at 0 K", "program": "our DFT code", "known_error": "In our tests of r²SCAN on semiconductors and insulators without moments, the bulk modulus was typically 6% from the measured one (167 crystals), and the shear modulus 4%, mostly too high (57)."}, "notes": ["The constants are the independent ones, in Voigt's notation, with x along a and y in the plane of a and b.", "The first three moduli are a polycrystal's, as Hill's means of Reuss's and Voigt's bounds, and they give the sound speeds and the Debye temperature. The hydrostatic bulk modulus is a single crystal's, in the limit of zero pressure. The minimum conductivity is Cahill's estimate of what vibrations alone would carry in the same solid fully disordered, at high temperature, and isn't the crystal's.", "An elastically stable crystal can still have unstable vibrations.", "The values leave out spin–orbit coupling.", "The remaining notes are on the crystal's structure and ground state.", "The gap in r²SCAN is typically 20 to 30% too narrow, by our tests."], "structure": {"cell": {"a": 7.831, "b": 7.143, "c": 11.49, "beta": 93.61}, "sites": [["Rb", "4e", 0.0574, 0.1306, 0.1552], ["Rb", "4e", 0.3594, 0.1826, 0.9252], ["Rb", "4e", 0.3685, 0.7009, 0.8095], ["Tl", "4e", 0.1658, 0.5937, 0.0698], ["O", "4e", 0.1083, 0.0374, 0.3947], ["O", "4e", 0.2591, 0.6336, 0.5373], ["O", "4e", 0.3089, 0.0682, 0.6956]], "relaxed_in": "r²SCAN", "starting_structure": "a calculated one from the Materials Project"}, "values": {"bulk_modulus_GPa": 33.6, "shear_modulus_GPa": 10.2, "young_modulus_GPa": 27.8, "poisson_ratio": 0.36, "elastically_stable": true, "elastic_constants_GPa": {"C11": 48.5, "C12": 27.1, "C13": 31.8, "C22": 47.0, "C23": 21.0, "C33": 50.5, "C44": 14.0, "C55": 16.2, "C66": 4.7, "C15": 3.7, "C25": 1.9, "C35": 2.0, "C46": 1.5}, "density_g_per_cm3": 5.27, "hydrostatic_bulk_modulus_GPa": 33.2, "bulk_modulus_bounds_GPa": [33.2, 34.0], "shear_modulus_bounds_GPa": [9.0, 11.4], "universal_anisotropy_index": 1.3, "bulk_over_shear_modulus": 3.29, "young_moduli_along_x_y_z_GPa": [23.2, 31.5, 29.3], "linear_compressibilities_along_x_y_z_per_TPa": [7.14, 12.8, 10.2], "longitudinal_sound_speed_km_per_s": 2.99, "transverse_sound_speed_km_per_s": 1.39, "mean_sound_speed_km_per_s": 1.57, "debye_temperature_K": 164, "minimum_lattice_thermal_conductivity_W_per_m_K": 0.4}, "ground_state": {"method": "r²SCAN", "program": "our DFT code", "energy_above_hull_meV_per_atom": 0, "magnetic_order": "none"}, "notes_on_the_results": {"notes": ["The remaining notes are on the crystal's structure and ground state.", "An estimate puts this formula's other structure higher. It rests on a stored DFT result in ABINIT's r²SCAN, shifted by a fit to the scale of our DFT code's r²SCAN. Only the shift depends on a structure that a learned potential relaxed."]}, "run_times": {"this_property": ["Our DFT code, r²SCAN relaxation in a fixed cell for the elastic constants, 9 runs (28 atoms, 36 k-points): from 17 s (4 steps) to 40 s (5 steps) on 16 vCPUs (AMD EPYC), summing to 4.0 min."]}}